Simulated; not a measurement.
{"subject": "Diffusion of one Ni adatom on monolayer 1T-SnS₂", "series": ["Adatoms on monolayer 1T-SnS₂, in which the adatom changes", "Ni adatoms on free-standing monolayers, in which the monolayer changes"], "substrate": "The cell has Sn₁₆S₃₂ and one adatom, in 14.62 × 14.62 Å at 60°, and is 18.4 Å high. The sheet is free-standing, with no atom held, and its unstrained r²SCAN+rVV10 lattice constant is 3.655 Å. The clean slab was relaxed in each semilocal method, also from one random shake, which found nothing lower by over 0.02 eV.", "method": {"r²SCAN+rVV10": "Plane-wave PAW in the DFT code, with a cutoff of 510 eV (the middle of a smooth one), 2 × 2 k-points centred on Γ, Gaussian smearing of 0.01 eV extrapolated to zero, and a dipole correction. Spin is collinear, with a free moment. Each site and saddle is converged to 0.03 eV/Å on DFT's own forces, and each saddle's DFT curvature along its path is negative or nearly zero, unless a doubt says otherwise. Forces had an SCF tolerance of 1e-6 eV an atom, which is looser than the default. Each energy had the default, and the program's search for lower electronic states.", "rev-vdW-DF2": "Converged in the same way at its own lattice constant (+0.8%), with a cutoff of 420 eV. Its points began at r²SCAN+rVV10's, and it had no search of its own for other sites or paths.", "PBEsol": "Converged in the same way at its own lattice constant (-0.3%), with a cutoff of 420 eV. Its points began at r²SCAN+rVV10's, and it had no search of its own for other sites or paths.", "HSE06+D3(BJ)": "Single points on r²SCAN+rVV10's structures, at 420 eV, with the search for lower electronic states. D3 has its published weights, under which its coefficients can jump along a path, so the barriers are HSE06's without it. Only each route's highest saddle was repeated.", "search": "The learned potential PET-OMat-S v1.0.0, corrected to this case's 15 r²SCAN+rVV10 points, proposed the structures. From 8 unlike places it found 2 sites and traced 2 paths between sites. Exchange with the surface's atoms isn't covered. Every energy here is DFT's, but which sites a saddle joins, and the stability of each point in other directions, rest on that corrected potential.", "left_out": "The energies have no zero-point or thermal part, and no spin–orbit coupling. The cell is neutral, and the surface has no defects but those named."}, "known_errors": ["Against 87 measured barriers on flat faces, mostly of metals, r²SCAN+rVV10's median error is 26% (0.08 eV), more often too high than too low, which misses our mark of 20%. Between cases that share an adatom or a substrate and differ by over 0.1 eV, it has the right order in 169 of 186 pairs, with a mean error of 47% of the mean difference. The measurements have errors too, and those of different laboratories sometimes differ severalfold. Only 9 of them aren't on metals (Ge(001), Si(001), TiO2(110), graphene), and there the median error is 31% (0.09 eV), or 26% in PBEsol.", "Against 26 measured adsorption energies of metal atoms, nearly all on metals, r²SCAN+rVV10's median error is 26% (0.53 eV; always guessing the measured median gives 15%), and it binds too strongly in 21. That misses our mark of 10%.", "A harder search from other starts, begun on another potential, was made for 10 random cases of this sort. It changed 1 of 8 barriers by over 0.03 eV (+0.03 eV), and 1 more had a value in only one of the searches. Rearranged structures are only met by chance, and it met one over 0.1 eV below the usual search's lowest in none of those cases. In one its lowest site was 0.4 eV (15%) higher.", "In 5 random cases on sheets, a wider cell changed barriers by a mean of 0.01 eV (2% of their mean size) and at most 0.02 eV, and adsorption energies by a mean of 0.03 eV (1% of their mean size) and at most 0.08 eV. In 1 case the larger cell gave no barrier."], "meanings": "An adsorption energy is from the clean slab and the free atom, and is negative where the atom binds. A barrier for hopping is the highest saddle on the lowest route that was found from the adatom's lowest site to a copy of it, less that site's energy. A structure counts as rearranged, and not as a site, if an atom of the slab has left its place, or if the adatom lies over 2 Å below where it would touch the slab from above (by covalent radii).", "doubts": ["Some of these results are doubtful; see the notes after them."], "energies_eV": {"barrier for hopping, in the easiest direction": {"r²SCAN+rVV10": 1.612, "rev-vdW-DF2": 1.428, "PBEsol": 1.448, "HSE06": 1.169}, "adsorption energy": {"r²SCAN+rVV10": -4.37, "rev-vdW-DF2": -4.653, "PBEsol": -5.238, "HSE06+D3(BJ)": -3.397}}, "agreement_between_methods": ["The barrier for hopping spans 0.443 eV among these 4 methods, or 31% of their mean size.", "The adsorption energy spans 1.841 eV among these 4 methods, or 42% of their mean size.", "They agree on the sign of each energy that more than one of them gives."], "rates_per_second": {"about": "At 25, 100, 250 and 400 °C, for crossing one copy of that saddle from the site that its barrier counts from, by transition-state theory with no tunnelling or recrossing. Every method takes r²SCAN+rVV10's prefactors, which treat the adatom alone, on a held slab, as a quantum harmonic oscillator. The prefactors haven't been checked against measurements, and an error of 0.1 eV in a barrier changes a rate 49-fold at 25 °C and 5.6-fold at 400 °C.", "hopping, in the easiest direction": {"prefactor": "1.3e13, 1.2e13, 1.2e13, 1.2e13 (from vibrations of 6.5, 6.5 and 7.6 THz at the site, and 4.6 and 6.2 THz across the saddle)", "r²SCAN+rVV10": "7.1e-15, 2.1e-9, 3.5e-3, 1.0e1", "rev-vdW-DF2": "9.2e-12, 6.3e-7, 2.1e-1, 2.4e2", "PBEsol": "4.2e-12, 3.4e-7, 1.3e-1, 1.7e2", "HSE06": "2.2e-7, 2.0e-3, 6.5e1, 2.1e4", "fastest_over_slowest": "3.1e7, 9.6e5, 1.9e4, 2.1e3"}}, "routes_in_r²SCAN+rVV10": {"barrier for hopping, in the easiest direction": "Routes of this height span the whole plane. On the corrected potential one of them has 2 moves, of 2.3 and 2.3 Å, and advances by (3.7, 0.0) Å."}, "sites_and_saddles_in_r²SCAN+rVV10": {"lowest site": {"nearest_neighbours_A": "3 S at 2.15, 1 Sn at 2.36", "height_over_the_clean_slab's_outermost_atom_A": 0.02, "most_displaced_atom_of_the_slab": "Sn, by 0.87 Å", "adatom's_Bader_charge_e": 0.32, "adatom's_Hirshfeld_moment_muB": 0.0, "highest_filled_and_lowest_empty_level_at_the_sampled_k_points_from_the_vacuum_eV": {"r²SCAN+rVV10": [-6.01, -5.17], "HSE06+D3(BJ)": [-6.41, -4.9]}, "atoms_around_the_adatom_A": "Ni 0.00 0.00 0.00; S 1.86 1.07 -0.02; S -1.86 1.07 -0.02; S 0.00 -2.15 -0.02; Sn 0.00 0.00 -2.36; S 1.98 -1.14 -3.16; S -1.98 -1.14 -3.16; S 0.00 2.29 -3.16; Sn 1.82 -3.19 -1.46; Sn 3.67 0.02 -1.46; Sn -1.85 3.17 -1.46; Sn 1.85 3.17 -1.46; Sn -1.82 -3.19 -1.46; Sn -3.67 0.02 -1.46; S 3.62 -2.09 -0.01; S 0.00 4.19 -0.01; S -3.63 -2.09 -0.01"}, "saddle of the hop": {"energy_over_the_lowest_site_eV": 1.612, "place": "0.3 Å from the site above a chalcogen of the lower plane", "nearest_neighbours_A": "2 S at 2.18, 1 S at 2.27, 1 Sn at 2.83", "height_over_the_clean_slab's_outermost_atom_A": 0.77, "most_displaced_atom_of_the_slab": "S, by 0.28 Å", "adatom's_Bader_charge_e": 0.5, "adatom's_Hirshfeld_moment_muB": 0.65, "cell's_moment_muB": 0.5, "adatom's_rough_share_of_the_motion_along_the_path": 0.52, "atoms_around_the_adatom_A": "Ni 0.00 0.00 0.00; S 1.94 -0.66 -0.73; S -1.94 -0.66 -0.74; S 0.00 2.15 -0.73; Sn 0.00 -1.76 -2.21; Sn 1.88 1.38 -2.32; Sn -1.88 1.38 -2.33; S 0.00 0.28 -3.73; S 0.00 -3.84 -0.73"}, "other site 1": {"energy_over_the_lowest_site_eV": 1.386, "place": "the site above a chalcogen of the lower plane", "nearest_neighbours_A": "3 S at 2.20", "height_over_the_clean_slab's_outermost_atom_A": 0.98, "most_displaced_atom_of_the_slab": "Sn, by 0.16 Å", "adatom's_Bader_charge_e": 0.56, "adatom's_Hirshfeld_moment_muB": 0.67, "cell's_moment_muB": 0.5, "atoms_around_the_adatom_A": "Ni 0.00 0.00 0.00; S 1.69 -0.97 -1.01; S -1.70 -0.97 -1.01; S 0.00 1.96 -1.01; Sn 0.00 -2.14 -2.61; Sn 1.85 1.07 -2.61; Sn -1.85 1.07 -2.61; S 0.00 -0.01 -4.05"}}, "clean_surface": {"band_edges_on_a_Γ_centred_3x3_mesh_from_the_vacuum_eV": {"r²SCAN+rVV10": [-7.12, -5.16], "HSE06+D3(BJ)": [-7.41, -4.94]}, "the_same_at_the_k_points_of_the_adatom's_runs,_which_can_miss_the_edges": {"r²SCAN+rVV10": [-7.12, -5.16], "HSE06+D3(BJ)": [-7.41, -4.94]}}, "free_atom": {"moment_muB": {"r²SCAN+rVV10": 2.0, "rev-vdW-DF2": 2.0, "PBEsol": 2.0, "HSE06+D3(BJ)": 2.0}}, "notes_on_the_results": {"doubts": ["In r²SCAN+rVV10 the saddle of the hop and other site 1 have partly filled or nearly touching levels, so the energy and moment there may depend on the cell and the k-mesh, and no polaron was sought.", "For the free atom, the program warned in rev-vdW-DF2 of unfinished search.", "For the saddle of the hop, the program warned in HSE06+D3(BJ) that D3's coefficients switch near this geometry, which affects the adsorption energy.", "For the saddle of the hop, the program warned in HSE06+D3(BJ) that the state's uneven filling of the k-points may be an artefact of exact exchange.", "In HSE06+D3(BJ) the saddle of the hop has partly filled or nearly touching levels, so the energy and moment there may depend on the cell and the k-mesh, and no polaron was sought.", "In HSE06+D3(BJ) the spin differs between a site and its saddle. The barrier assumes that it changes freely, and a crossing of the two states elsewhere on the path could lie higher."]}, "run_times": ["r²SCAN+rVV10 scan of a sheet's lattice constant in the DFT code (3 atoms): 14 s on 8 vCPUs (AMD EPYC).", "r²SCAN+rVV10 relaxation of a clean slab (48 atoms): 58 s on 16 vCPUs (AMD EPYC).", "search for sites and paths on the learned potential PET-OMat-S v1.0.0 (49 atoms): 95 s on 8 vCPUs (AMD EPYC).", "r²SCAN+rVV10 single points that steer the search in the DFT code, 3 runs (49 atoms): 127 to 241 s each on 16 vCPUs (AMD EPYC, AMD EPYC 9755, Intel Xeon).", "search for sites and paths on the learned potential PET-OMat-S v1.0.0, corrected to the DFT points so far, 3 runs (49 atoms): 86 to 153 s each on 8 vCPUs (AMD EPYC, Intel Xeon).", "r²SCAN+rVV10 points that settle a minimum, and its search for lower states, in the DFT code, 2 runs (49 atoms): 281 s each on 16 vCPUs (AMD EPYC).", "r²SCAN+rVV10 points that settle a saddle, and its search for lower states, in the DFT code (49 atoms): 799 s on 16 vCPUs (AMD EPYC).", "r²SCAN+rVV10 single point of a clean slab, with the search for lower states, in the DFT code (48 atoms): 57 s on 16 vCPUs (AMD EPYC).", "r²SCAN+rVV10 states of a free atom in the DFT code (1 atoms): 150 s on 8 vCPUs (AMD EPYC).", "r²SCAN+rVV10 single point of a clean slab, for its band edges, in the DFT code (48 atoms): 8 s on one H200.", "r²SCAN+rVV10 single points for the adatom's vibrations in the DFT code, 2 runs (49 atoms): 220 to 303 s each on 16 vCPUs (AMD EPYC, Intel Xeon).", "rev-vdW-DF2 scan of a sheet's lattice constant in the DFT code (3 atoms): 21 s on 8 vCPUs (AMD EPYC).", "rev-vdW-DF2 relaxation of a clean slab, 2 runs (48 atoms): 14 to 67 s each on 16 vCPUs (AMD EPYC).", "rev-vdW-DF2 single point of a clean slab, with the search for lower states, in the DFT code (48 atoms): 38 s on 16 vCPUs (AMD EPYC).", "rev-vdW-DF2 states of a free atom in the DFT code (1 atoms): 288 s on 8 vCPUs (AMD EPYC).", "rev-vdW-DF2 points that settle a minimum, and its search for lower states, in the DFT code (49 atoms): 475 s on 16 vCPUs (Intel Xeon).", "rev-vdW-DF2 points that settle a saddle, and its search for lower states, in the DFT code (49 atoms): 545 s on 16 vCPUs (Intel Xeon).", "PBEsol scan of a sheet's lattice constant in the DFT code (3 atoms): 15 s on 8 vCPUs (AMD EPYC).", "PBEsol relaxation of a clean slab, 2 runs (48 atoms): 8 to 37 s each on 16 vCPUs (AMD EPYC).", "PBEsol single point of a clean slab, with the search for lower states, in the DFT code (48 atoms): 32 s on 16 vCPUs (AMD EPYC).", "PBEsol states of a free atom in the DFT code (1 atoms): 58 s on 8 vCPUs (AMD EPYC).", "PBEsol points that settle a minimum, and its search for lower states, in the DFT code (49 atoms): 99 s on 16 vCPUs (Intel Xeon).", "PBEsol points that settle a saddle, and its search for lower states, in the DFT code (49 atoms): 265 s on 16 vCPUs (AMD EPYC).", "HSE06+D3(BJ) single point of a clean slab, with the search for lower states, in the DFT code (48 atoms): 22 s on one H200.", "HSE06+D3(BJ) states of a free atom in the DFT code (1 atoms): 130 s on 8 vCPUs (AMD EPYC).", "HSE06+D3(BJ) single point of a clean slab, for its band edges, in the DFT code (48 atoms): 8 s on one H200.", "HSE06+D3(BJ) single points, with the search for lower states, in the DFT code (49 atoms): 86 s on one H100."]}